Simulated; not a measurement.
{"formula": "K2AgCaF6", "space_group": "P4/mmm", "property": "altermagnetism and spin splitting", "method": {"name": "r²SCAN", "program": "dft", "known_error": "Its classing of a given order agreed with a second analysis for all 137 antiferromagnets in our tests, so it is as sure as the calculated order and structure."}, "notes": ["These values belong to the calculated collinear order, which may well not be the real one, and another order would have others.", "The remaining notes are on the crystal's structure and ground state.", "Without a U, r²SCAN can turn an insulating oxide or halide with moments into a metal.", "r²SCAN can give a metal moments that are too large, or that the real one lacks, and can choose the wrong order."], "caution": "The crystal's structure or ground state is in some doubt; see the notes after the results.", "structure": {"cell": {"a": 4.395, "c": 8.68}, "sites": [["K", "2g", 0, 0, 0.2354], ["Ag", "1c", 0.5, 0.5, 0], ["Ca", "1d", 0.5, 0.5, 0.5], ["F", "2e", 0, 0.5, 0.5], ["F", "2f", 0, 0.5, 0], ["F", "2h", 0.5, 0.5, 0.2449]], "relaxed_in": "r²SCAN", "starting_structure": "a calculated one from the Alexandria database"}, "values": {"is_altermagnet": false, "largest_spin_moment_within_a_sphere_μB": 0.54}, "ground_state": {"method": "r²SCAN", "program": "dft", "energy_above_hull_meV_per_atom": 41, "magnetic_order": "antiferromagnetic", "kind_of_order_is_decided_in_this_method": false}, "notes_on_the_results": {"notes": ["In the calculated order, spins are parallel out to 6.22 Å, and opposed in all of the Ag–Ag pairs at 8.68 Å and in none at 8.79 Å. The real crystal's pattern can be another.", "It isn't an altermagnet, since a translation takes one spin's atoms to the other's, which makes the two spins' bands the same at every k-point. None of the orders that were searched is one.", "The remaining notes are on the crystal's structure and ground state.", "The magnetic order is undecided, since the lowest states are too close to rank with confidence."]}}